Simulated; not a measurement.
{"material": "amorphous B₀.₅Mg₀.₅O₀.₉₁N₀.₂₃ on 4H-SiC", "family": "amorphous insulators on GaN and silicon carbide", "design": {"channel": "4H-SiC", "host": "B", "guest": "Mg", "share": 0.5, "nitrogen": 0.2}, "what": "one cell of amorphous B₀.₅Mg₀.₅O₀.₉₁N₀.₂₃", "formula": "Mg32B32N14O59", "method": "Quenched from the melt with the learned potential PET-MAD, which also gave the vibrations, and relaxed with its cell in r²SCAN (our DFT code). The gap with vibrations is from one snapshot, so its difference from the gap at rest is noisy. A gap is at Γ. It passes over one filled level for every 20 anions, and up to as many empty ones that are spread over fewer than ten atoms. The optical permittivity is from r²SCAN in VASP.", "check_against_measurements": {"summary": "Barriers for holes were compared with 18 photoemission values from three groups, mostly of simple oxides on GaN. A change of insulator within one group's values was 0.63 eV off, against 1.03 eV for predicting no change, but among the metal oxides alone it was hardly better than predicting no change. Barriers for electrons failed the same check (1.6 eV off, no better than no change), and oxynitrides, the interface's own dipole and the other properties are unchecked.", "properties": {"barrier for holes": {"bar": "missed, with an error in a change of 0.63 eV, where 0.5 was allowed and predicting no change gives 1.03", "least_change_taken_as_resolved": "0.65 eV"}}, "failed": {"barrier for electrons": "an error in a change of 1.63 eV, against a bar of 0.50 and 1.60 for predicting no change"}}, "known_limit": "Against 12 measured cases on GaN and SiC, ten of this method's conduction edges were within about 0.8 eV, as often high as low. MgO's was about 3 eV too low, and that of an oxide of Al and Ti 1.5 eV too high. So a change in the barrier for electrons between insulators was no better than predicting none.", "caveats": ["By our own rule, a cell is partly crystallised if its cations' strongest Bragg peak is over half a perfect crystal's. Glassy ones have 0.15 to 0.4 of it, and some lie between.", "The hybrid's gaps of these glasses can miss those of real films by about 2 eV either way. Silica's is 9.9 eV against a measured 8.9 (Afanas'ev and Stesmans, 2000), and MgO's barriers on GaN are 2.3 eV for holes and 0.1 for electrons, against a measured 1.2 and 2.8 (Supardan and colleagues, 2019)."], "quench_ps": 14.1, "partly_crystallised": false, "density_g_cm3": 2.335, "optical_permittivity_zz": 2.571, "gap_ev": {"r2scan": 4.045, "hse06": 5.033, "dielectric_dependent_pbe0": 6.993, "dielectric_dependent_pbe0_with_vibrations": 6.527}, "cations": {"B": {"anions_around": 2.812, "median_bond_angstrom": 1.383}, "Mg": {"anions_around": 4.906, "median_bond_angstrom": 2.063}}, "largest_force_left_ev_angstrom": 0.036, "structure_from_learned_potential": {"lattice_angstrom": [[11.737, 0.0, 0.0], [0.0, 11.737, 0.0], [0.0, 0.0, 11.737]], "sites_fractional": [["B", 0.9734, 0.4741, 0.8631], ["O", 0.7677, 0.0362, 0.5554], ["N", 0.1224, 0.7057, 0.9613], ["B", 0.7833, 0.7804, 0.9364], ["O", 0.3867, 0.4757, 0.7207], ["O", 0.1102, 0.8495, 0.5524], ["O", 0.9677, 0.7585, 0.7237], ["O", 0.6629, 0.4586, 0.2794], ["B", 0.6741, 0.1529, 0.086], ["B", 0.2239, 0.8488, 0.5257], ["O", 0.2226, 0.3107, 0.1888], ["O", 0.7713, 0.58, 0.1416], ["O", 0.3721, 0.861, 0.2873], ["O", 0.7951, 0.0425, 0.3525], ["B", 0.4262, 0.8926, 0.7514], ["O", 0.1707, 0.6611, 0.2517], ["O", 0.1191, 0.9438, 0.3254], ["B", 0.9656, 0.6421, 0.7259], ["Mg", 0.4301, 0.8349, 0.4933], ["O", 0.7691, 0.2347, 0.8317], ["N", 0.3612, 0.7412, 0.1043], ["O", 0.9273, 0.0103, 0.7513], ["B", 0.9052, 0.9486, 0.8469], ["B", 0.3133, 0.2196, 0.644], ["Mg", 0.0665, 0.1038, 0.3883], ["B", 0.2687, 0.0967, 0.1019], ["B", 0.8771, 0.1859, 0.107], ["B", 0.1237, 0.6433, 0.8578], ["N", 0.5755, 0.9245, 0.4361], ["Mg", 0.3728, 0.2545, 0.2409], ["B", 0.7516, 0.5401, 0.2601], ["O", 0.0308, 0.6832, 0.389], ["B", 0.2764, 0.0215, 0.7409], ["O", 0.7247, 0.646, 0.3335], ["Mg", 0.683, 0.7819, 0.4239], ["O", 0.661, 0.2585, 0.1326], ["Mg", 0.0018, 0.8598, 0.4266], ["O", 0.543, 0.6513, 0.7007], ["O", 0.6848, 0.7794, 0.6136], ["B", 0.9825, 0.3322, 0.4459], ["Mg", 0.8054, 0.7382, 0.2069], ["O", 0.8225, 0.8037, 0.0447], ["Mg", 0.3773, 0.6355, 0.774], ["B", 0.5561, 0.304, 0.8183], ["Mg", 0.7286, 0.5382, 0.9862], ["Mg", 0.1943, 0.3379, 0.4474], ["Mg", 0.6078, 0.543, 0.4119], ["N", 0.7902, 0.2781, 0.6358], ["O", 0.0517, 0.2687, 0.3719], ["N", 0.4574, 0.6164, 0.9448], ["Mg", 0.2316, 0.8094, 0.8688], ["Mg", 0.526, 0.0741, 0.8814], ["B", 0.7704, 0.2862, 0.518], ["N", 0.0342, 0.4224, 0.5053], ["O", 0.6736, 0.278, 0.4542], ["O", 0.0706, 0.0988, 0.2094], ["N", 0.2544, 0.1086, 0.6563], ["Mg", 0.8079, 0.1144, 0.6995], ["O", 0.6984, 0.5135, 0.5598], ["O", 0.6061, 0.4249, 0.0241], ["Mg", 0.0532, 0.2731, 0.202], ["B", 0.1964, 0.4115, 0.1356], ["Mg", 0.569, 0.7304, 0.8611], ["O", 0.2752, 0.4813, 0.083], ["O", 0.2158, 0.6561, 0.7852], ["O", 0.9546, 0.0237, 0.4788], ["N", 0.7936, 0.8889, 0.8593], ["Mg", 0.1999, 0.6304, 0.0919], ["Mg", 0.2896, 0.0014, 0.3439], ["Mg", 0.2065, 0.6338, 0.4173], ["B", 0.7852, 0.9347, 0.3085], ["Mg", 0.0585, 0.05, 0.0194], ["O", 0.8399, 0.8453, 0.3663], ["Mg", 0.4346, 0.4599, 0.0319], ["Mg", 0.0012, 0.7991, 0.0399], ["N", 0.6251, 0.3671, 0.7538], ["O", 0.6608, 0.0263, 0.763], ["O", 0.978, 0.6907, 0.1875], ["B", 0.5803, 0.3408, 0.0993], ["O", 0.4864, 0.1151, 0.3706], ["O", 0.7223, 0.9003, 0.2181], ["N", 0.7339, 0.6842, 0.8871], ["O", 0.7863, 0.1081, 0.0909], ["O", 0.4912, 0.2389, 0.874], ["N", 0.2914, 0.9502, 0.5117], ["O", 0.4857, 0.4531, 0.4895], ["O", 0.2862, 0.4924, 0.4367], ["Mg", 0.5098, 0.2563, 0.478], ["N", 0.8801, 0.5917, 0.6496], ["B", 0.3829, 0.4297, 0.4376], ["B", 0.3153, 0.4042, 0.6825], ["B", 0.3687, 0.802, 0.1991], ["B", 0.0582, 0.6805, 0.2724], ["O", 0.9865, 0.9319, 0.9258], ["O", 0.2237, 0.1345, 0.4498], ["B", 0.5866, 0.7102, 0.6076], ["O", 0.5996, 0.0819, 0.0371], ["O", 0.865, 0.4899, 0.2966], ["O", 0.3894, 0.0046, 0.7877], ["O", 0.2821, 0.7481, 0.5048], ["B", 0.2543, 0.0629, 0.5399], ["Mg", 0.7966, 0.7477, 0.7326], ["O", 0.3953, 0.8026, 0.8176], ["B", 0.0884, 0.9826, 0.2187], ["O", 0.5949, 0.9002, 0.9045], ["N", 0.2392, 0.3276, 0.6486], ["O", 0.9599, 0.1856, 0.023], ["O", 0.3218, 0.0927, 0.1966], ["B", 0.7888, 0.5443, 0.6111], ["O", 0.4705, 0.33, 0.1337], ["O", 0.4233, 0.2302, 0.6189], ["O", 0.5458, 0.6937, 0.4985], ["B", 0.6832, 0.9396, 0.8373], ["Mg", 0.8967, 0.2917, 0.9121], ["O", 0.0025, 0.3709, 0.8165], ["O", 0.081, 0.9173, 0.1255], ["B", 0.7305, 0.2982, 0.7375], ["O", 0.4869, 0.8815, 0.6561], ["O", 0.8972, 0.4695, 0.9545], ["Mg", 0.9388, 0.5477, 0.435], ["O", 0.2226, 0.0937, 0.0058], ["Mg", 0.7643, 0.3257, 0.3012], ["Mg", 0.7106, 0.9463, 0.0615], ["Mg", 0.9337, 0.5186, 0.1389], ["Mg", 0.5484, 0.48, 0.6478], ["B", 0.4167, 0.6821, 0.0239], ["Mg", 0.6309, 0.9534, 0.6022], ["O", 0.1973, 0.9433, 0.7725], ["Mg", 0.0679, 0.4011, 0.6691], ["B", 0.5369, 0.0217, 0.3979], ["O", 0.3727, 0.3209, 0.3922], ["N", 0.027, 0.5737, 0.8068], ["O", 0.8812, 0.2634, 0.1897], ["O", 0.0816, 0.4404, 0.1371], ["Mg", 0.05, 0.908, 0.6922], ["O", 0.8669, 0.2977, 0.4425], ["B", 0.8396, 0.0357, 0.466]]}, "structure_after_r2scan": {"lattice_angstrom": [[11.823, -0.054, 0.069], [-0.054, 11.695, 0.055], [0.069, 0.055, 11.644]], "sites_fractional": [["B", 0.9689, 0.4776, 0.8581], ["O", 0.7819, 0.0291, 0.567], ["N", 0.1115, 0.7085, 0.9529], ["B", 0.7726, 0.7722, 0.9338], ["O", 0.3867, 0.4685, 0.7222], ["O", 0.1227, 0.8294, 0.5686], ["O", 0.9561, 0.7687, 0.7169], ["O", 0.6578, 0.4612, 0.2868], ["B", 0.6835, 0.1499, 0.0756], ["B", 0.2318, 0.8396, 0.5307], ["O", 0.2241, 0.3071, 0.1811], ["O", 0.7771, 0.5676, 0.1446], ["O", 0.365, 0.8609, 0.2814], ["O", 0.8611, 0.0391, 0.3727], ["B", 0.4214, 0.8945, 0.7417], ["O", 0.1749, 0.6632, 0.2482], ["O", 0.1041, 0.9354, 0.3277], ["B", 0.9559, 0.6514, 0.7162], ["Mg", 0.4336, 0.8432, 0.4841], ["O", 0.7691, 0.2374, 0.8421], ["N", 0.3543, 0.7496, 0.0926], ["O", 0.9264, 0.0159, 0.7737], ["B", 0.8863, 0.957, 0.8655], ["B", 0.3139, 0.2158, 0.6394], ["Mg", 0.0525, 0.0944, 0.3916], ["B", 0.2659, 0.1007, 0.0978], ["B", 0.8789, 0.2117, 0.1158], ["B", 0.1113, 0.6429, 0.8506], ["N", 0.5841, 0.9355, 0.4244], ["Mg", 0.3738, 0.2512, 0.2379], ["B", 0.7461, 0.5435, 0.2658], ["O", 0.0407, 0.6752, 0.3934], ["B", 0.2702, 0.0217, 0.7426], ["O", 0.7121, 0.657, 0.322], ["Mg", 0.686, 0.7888, 0.4247], ["O", 0.6529, 0.2559, 0.1077], ["Mg", 0.0143, 0.8385, 0.4463], ["O", 0.5335, 0.6491, 0.6908], ["O", 0.6764, 0.7833, 0.6119], ["B", 0.9842, 0.3258, 0.4483], ["Mg", 0.8129, 0.7283, 0.2013], ["O", 0.8203, 0.7844, 0.0406], ["Mg", 0.366, 0.6339, 0.7583], ["B", 0.5558, 0.2954, 0.8217], ["Mg", 0.732, 0.535, 0.9851], ["Mg", 0.1945, 0.3283, 0.4475], ["Mg", 0.5973, 0.554, 0.4103], ["N", 0.7954, 0.2782, 0.6446], ["O", 0.0498, 0.2616, 0.3712], ["N", 0.4414, 0.6178, 0.9329], ["Mg", 0.223, 0.8059, 0.8539], ["Mg", 0.5256, 0.0628, 0.8815], ["B", 0.774, 0.2831, 0.5269], ["N", 0.0387, 0.4138, 0.5071], ["O", 0.6767, 0.2772, 0.4646], ["O", 0.0638, 0.0921, 0.2089], ["N", 0.2538, 0.1056, 0.652], ["Mg", 0.8068, 0.1152, 0.7123], ["O", 0.6893, 0.5196, 0.5587], ["O", 0.5989, 0.4313, 0.0153], ["Mg", 0.0579, 0.2706, 0.2011], ["B", 0.1965, 0.4114, 0.1337], ["Mg", 0.5616, 0.72, 0.8498], ["O", 0.2717, 0.4843, 0.0789], ["O", 0.2057, 0.6441, 0.7801], ["O", 0.9812, 0.0088, 0.529], ["N", 0.78, 0.8872, 0.8632], ["Mg", 0.1925, 0.6321, 0.0847], ["Mg", 0.2748, 0.9951, 0.3386], ["Mg", 0.2144, 0.6332, 0.4141], ["B", 0.8347, 0.9307, 0.3304], ["Mg", 0.0549, 0.0614, 0.0291], ["O", 0.8491, 0.8418, 0.4086], ["Mg", 0.4293, 0.4643, 0.0258], ["Mg", 0.9979, 0.797, 0.0449], ["N", 0.6223, 0.3598, 0.7534], ["O", 0.6607, 0.0305, 0.7622], ["O", 0.9812, 0.6912, 0.1934], ["B", 0.5737, 0.3394, 0.0839], ["O", 0.4982, 0.1277, 0.3562], ["O", 0.8007, 0.9048, 0.224], ["N", 0.7244, 0.6785, 0.8798], ["O", 0.7979, 0.1253, 0.106], ["O", 0.4932, 0.2282, 0.88], ["N", 0.2874, 0.947, 0.5065], ["O", 0.4823, 0.4515, 0.4871], ["O", 0.2848, 0.489, 0.4353], ["Mg", 0.5115, 0.2602, 0.4738], ["N", 0.8766, 0.6007, 0.6313], ["B", 0.3804, 0.4271, 0.4351], ["B", 0.3178, 0.397, 0.6808], ["B", 0.3605, 0.806, 0.1898], ["B", 0.0636, 0.6785, 0.2742], ["O", 0.9372, 0.961, 0.9701], ["O", 0.2174, 0.1298, 0.4442], ["B", 0.5797, 0.7132, 0.6014], ["O", 0.6319, 0.062, 0.0243], ["O", 0.8557, 0.4995, 0.3191], ["O", 0.3816, 0.0028, 0.7881], ["O", 0.2945, 0.7431, 0.5043], ["B", 0.2504, 0.0593, 0.536], ["Mg", 0.7887, 0.7544, 0.7284], ["O", 0.3781, 0.799, 0.7932], ["B", 0.0835, 0.9749, 0.2177], ["O", 0.573, 0.8883, 0.8734], ["N", 0.2403, 0.3234, 0.6437], ["O", 0.9688, 0.2094, 0.0381], ["O", 0.3182, 0.0898, 0.1924], ["B", 0.7809, 0.5534, 0.6038], ["O", 0.4661, 0.3301, 0.1259], ["O", 0.4237, 0.2292, 0.6155], ["O", 0.5435, 0.7018, 0.4896], ["B", 0.6711, 0.9346, 0.831], ["Mg", 0.9019, 0.2953, 0.9111], ["O", 0.0124, 0.3757, 0.8196], ["O", 0.0914, 0.914, 0.1211], ["B", 0.7306, 0.2976, 0.7446], ["O", 0.4836, 0.8936, 0.6448], ["O", 0.8916, 0.4676, 0.9487], ["Mg", 0.9453, 0.5467, 0.4521], ["O", 0.217, 0.1041, 0.0032], ["Mg", 0.7654, 0.3392, 0.3197], ["Mg", 0.7821, 0.9571, 0.0653], ["Mg", 0.9273, 0.4938, 0.155], ["Mg", 0.5461, 0.475, 0.6481], ["B", 0.4054, 0.6874, 0.0114], ["Mg", 0.6311, 0.9613, 0.5984], ["O", 0.1844, 0.9505, 0.7765], ["Mg", 0.076, 0.3988, 0.67], ["B", 0.5453, 0.0328, 0.3843], ["O", 0.3706, 0.3184, 0.3896], ["N", 0.011, 0.5814, 0.7991], ["O", 0.8769, 0.2973, 0.1918], ["O", 0.0829, 0.4407, 0.1438], ["Mg", 0.0404, 0.9266, 0.6801], ["O", 0.8695, 0.2907, 0.4487], ["B", 0.8706, 0.0237, 0.4961]]}, "run_times": ["r²SCAN and HSE06 on the channel's crystal in our DFT code (8 atoms): 8 s on 16 vCPUs (Intel Xeon).", "melt, quench and vibrations of the glass with PET-MAD, 6 runs (137 atoms): 1,331 to 2,767 s each on 4 vCPUs (AMD EPYC, Intel Xeon).", "r²SCAN relaxation of the glass in our DFT code, 6 runs (137 atoms): 206 to 700 s each on 16 vCPUs (AMD EPYC, Intel Xeon).", "levels of the glass in our DFT code, once with HSE06 and twice with dielectric-dependent PBE0, 6 runs (137 atoms): 286 to 802 s each on 16 vCPUs (AMD EPYC, Intel Xeon).", "melt and quench of the insulator on the channel with PET-MAD, 10 runs (307 atoms): 1,260 to 2,042 s each on 16 vCPUs (AMD EPYC).", "r²SCAN relaxation of the stack in our DFT code, 10 runs (403 atoms): 172 to 356 s each on 16 vCPUs (AMD EPYC, Intel Xeon)."]}